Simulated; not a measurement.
{"series": "Reduction of Ru(IV) with 2 × fluoride, at a net charge of q, to Ru(III), with no proton", "what_changes": "the net charge q, by protons", "about": "These values are gathered from the members' own records, and the series may have further members that aren't given here. A pair of members is compared in the methods that have both. The methods disagree on it if two put it in opposite orders, each by more than any stated margin, and it's otherwise too close to tell if one is within that margin. Signs are counted likewise. A percentage is null where the mean size is within the margin. Agreement between methods doesn't show that they're right.", "quantities": [{"quantity": "standard potential against the hydrogen electrode, in V, with 12 outer waters", "methods_and_checks": ["Single points in def2-TZVPD and SMD water, with any CCSD(T) in a local approximation (DLPNO) and near its basis limit, on B3LYP-D4's structures and vibrations of the lowest forms that a learned potential proposed, at 25 °C. Any CCSD(T) has ωB97M-V's outer waters. All methods share their arrangements, which scatter by about 6 kJ/mol a solute, so small differences between members may be chance. Against 76 potentials that were measured, or follow from measured constants, ωB97M-V's values with 12 outer waters were 0.20 V off on average (34% of their mean size), with a mean error of +0.12. The other methods' average misses were: PBE0-D3(BJ) 0.19, r²SCAN-D4 0.31, CCSD(T) 0.08 (on 12). Between like-charged cases that differ only in the ion or the ligand, the 104 changes were off by 35% of their measured mean size, and 96% of the 83 of 0.2 V or more had the right sign. Within one oxidation state, the 46 changes were off by 14% of their measured mean size, and 100% of the 35 of 0.2 V or more had the right sign. The check of ωB97M-V, whose marks were 0.3 V, 50% and 85%, was passed."], "members": [{"member": "q = +2", "note": "[RuF₂(H₂O)₄]²⁺ + e⁻ ⇌ [RuF₂(H₂O)₄]⁺. Its record lists a doubt.", "ωB97M-V": 1.48, "PBE0-D3(BJ)": 1.2, "r²SCAN-D4": 0.75}, {"member": "q = 0", "note": "[RuF₂(OH)₂(H₂O)₂] + e⁻ ⇌ [RuF₂(OH)₂(H₂O)₂]⁻.", "ωB97M-V": 0.69, "PBE0-D3(BJ)": 0.41, "r²SCAN-D4": 0.01}, {"member": "q = −1", "note": "[RuF₂(OH)₃(H₂O)]⁻ + e⁻ ⇌ [RuF₂(OH)₃(H₂O)]²⁻.", "ωB97M-V": 0.39, "PBE0-D3(BJ)": 0.14, "r²SCAN-D4": -0.21}], "agreement": {"margin": 0.05, "all methods": {"on_each_member's_sign": {"agree": 1, "disagree": 1, "too_close_to_tell": 1}, "on_each_pair's_order": {"agree": 3, "disagree": 0}}, "PBE0-D3(BJ) against ωB97M-V": {"on_each_member's_sign": {"agree": 3, "disagree": 0}, "on_each_pair's_order": {"agree": 3, "disagree": 0}, "mean_difference": -0.27, "mean_absolute_difference_as_percent_of_the_mean_size": 31.6, "mean_absolute_difference_in_changes_between_members_as_percent_of_their_mean_size": 2.8}, "r²SCAN-D4 against ωB97M-V": {"on_each_member's_sign": {"agree": 1, "disagree": 1, "too_close_to_tell": 1}, "on_each_pair's_order": {"agree": 3, "disagree": 0}, "mean_difference": -0.67, "mean_absolute_difference_as_percent_of_the_mean_size": 78.5, "mean_absolute_difference_in_changes_between_members_as_percent_of_their_mean_size": 11.9}}}, {"quantity": "standard potential against the hydrogen electrode, in V, with no outer waters", "methods_and_checks": ["Single points in def2-TZVPD and SMD water, with any CCSD(T) in a local approximation (DLPNO) and near its basis limit, on B3LYP-D4's structures and vibrations of the lowest forms that a learned potential proposed, at 25 °C. Each species' form was chosen by ωB97M-V, allowing for outer waters, and so needn't be its lowest without them, or in another method. Against 76 potentials that were measured, or follow from measured constants, ωB97M-V's values with no outer waters were 0.47 V off on average (83% of their mean size), with a mean error of +0.43. The other methods' average misses were: PBE0-D3(BJ) 0.36, r²SCAN-D4 0.27, LC-ωPBE-D3(BJ) 0.44, CCSD(T) 0.29 (on 12). Between like-charged cases that differ only in the ion or the ligand, the 104 changes were off by 29% of their measured mean size, and 99% of the 83 of 0.2 V or more had the right sign. Within one oxidation state, the 46 changes were off by 18% of their measured mean size, and 100% of the 35 of 0.2 V or more had the right sign. The check of ωB97M-V, whose marks were 0.3 V, 50% and 85%, was missed."], "members": [{"member": "q = +2", "note": "[RuF₂(H₂O)₄]²⁺ + e⁻ ⇌ [RuF₂(H₂O)₄]⁺. Its record lists a doubt.", "ωB97M-V": 1.99, "PBE0-D3(BJ)": 1.53, "r²SCAN-D4": 1.12, "LC-ωPBE-D3(BJ)": 1.7}, {"member": "q = 0", "note": "[RuF₂(OH)₂(H₂O)₂] + e⁻ ⇌ [RuF₂(OH)₂(H₂O)₂]⁻.", "ωB97M-V": 0.34, "PBE0-D3(BJ)": -0.17, "r²SCAN-D4": -0.54, "LC-ωPBE-D3(BJ)": 0.05}, {"member": "q = −1", "note": "[RuF₂(OH)₃(H₂O)]⁻ + e⁻ ⇌ [RuF₂(OH)₃(H₂O)]²⁻.", "ωB97M-V": -0.11, "PBE0-D3(BJ)": -0.61, "r²SCAN-D4": -0.97, "LC-ωPBE-D3(BJ)": -0.4}], "agreement": {"margin": 0.05, "all methods": {"on_each_member's_sign": {"agree": 2, "disagree": 1}, "on_each_pair's_order": {"agree": 3, "disagree": 0}}, "PBE0-D3(BJ) against ωB97M-V": {"on_each_member's_sign": {"agree": 2, "disagree": 1}, "on_each_pair's_order": {"agree": 3, "disagree": 0}, "mean_difference": -0.49, "mean_absolute_difference_as_percent_of_the_mean_size": 60.2, "mean_absolute_difference_in_changes_between_members_as_percent_of_their_mean_size": 2.4}, "r²SCAN-D4 against ωB97M-V": {"on_each_member's_sign": {"agree": 2, "disagree": 1}, "on_each_pair's_order": {"agree": 3, "disagree": 0}, "mean_difference": -0.87, "mean_absolute_difference_as_percent_of_the_mean_size": 107.0, "mean_absolute_difference_in_changes_between_members_as_percent_of_their_mean_size": 1.0}, "LC-ωPBE-D3(BJ) against ωB97M-V": {"on_each_member's_sign": {"agree": 2, "disagree": 0, "too_close_to_tell": 1}, "on_each_pair's_order": {"agree": 3, "disagree": 0}, "mean_difference": -0.29, "mean_absolute_difference_as_percent_of_the_mean_size": 35.7, "mean_absolute_difference_in_changes_between_members_as_percent_of_their_mean_size": 0.0}}}]}